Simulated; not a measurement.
{"formula": "SbSeI", "space_group": "Pnma", "property": "an insulator's gap by self-consistent GW, with excitons in the screening", "method": {"name": "QSGW with the vertex, starting from the crystal as relaxed in r²SCAN+rVV10", "program": "VASP 6.6.1; our DFT code", "as_run": ["QSGW with the vertex, by VASP on top of our DFT code's G₀W₀, on the structure that r²SCAN+rVV10 relaxed in our DFT code, without spin–orbit coupling or phonons. Starting from HSE06, the levels and orbitals are iterated in both G and the screening, first plainly and then with the attraction between electrons and holes in the screening."], "by_quantity": ["band gap, least direct gap: QSGW with the vertex"], "in_general": "Quasiparticle self-consistent GW, with a vertex that adds the attraction between electrons and holes to its screening, and so removes most of plain QSGW's excess. A like method missed measured gaps by 0.3 eV on average over 101 crystals (Großmann and colleagues, 2025). Spin–orbit coupling and phonons, which both narrow gaps, are left out. Our DFT code calculates the first step and VASP the further cycles. Our own scripts extrapolate the first step in plane waves and k-points, add the cycles' change, corrected for their coarse mesh, and interpolate onto denser bands."}, "notes": ["QSGW with the vertex, by VASP on top of our DFT code's G₀W₀, on the structure that r²SCAN+rVV10 relaxed in our DFT code, without spin–orbit coupling or phonons. Starting from HSE06, the levels and orbitals are iterated in both G and the screening, first plainly and then with the attraction between electrons and holes in the screening.", "The attraction between electrons and holes makes the electrons screen more strongly, and that is what narrows the gap.", "Spin–orbit coupling on I and Sb can narrow the gap by tenths of an eV or more where their p or d states form a band edge, above all a degenerate one."], "caution": "Some of these results are doubtful; see the notes after them.", "structure": {"cell": {"a": 8.835, "b": 4.141, "c": 10.497}, "sites": [["Sb", "4c", 0.1154, 0.25, 0.1293], ["Se", "4c", 0.3357, 0.25, 0.4537], ["I", "4c", 0.015, 0.25, 0.6741]], "relaxed_in": "r²SCAN+rVV10", "starting_structure": "a measured one from the Crystallography Open Database"}, "values": {"band_gap_by_QSGW_with_the_vertex_in_eV": 2.22, "least_direct_gap_by_QSGW_with_the_vertex_in_eV": 2.26}, "notes_on_the_results": {"notes": ["Band gap by QSGW with the vertex: 2.22 eV, indirect, from a point near k = (0, 0, 0.43) to the zone-boundary point k = (0.5, 0, 0.5). The least direct gap is 2.26 eV, at a point near k = (0.27, 0, 0.36). Other k-points, in another valley or along a flat band, lie so near an edge in energy that whether the gap is direct is too close to tell. Here k is in the reciprocal axes of the conventional cell.", "Between the two edge states HSE06 gives a gap of 2.00 eV, one step of GW from it gives 2.29, QSGW gives 2.41 and QSGW with the vertex gives 2.22."], "on_the_method": {"caveats": ["The vertex's step is from 4 k-points, with 36 filled bands and 69 empty ones. The numerical error is about ±0.18 eV, its largest part from interpolating between the mesh's k-points."], "uncertainty_of_the_calculation": {"band gap": "0.18 eV"}}}, "run_times": {"this_calculation": ["Our DFT code, G₀W₀@HSE06 quasiparticle energies with their ground state, 2 runs (12 atoms, 968 bands, 100 eV screening cutoff): 9.3 min (8 k-points) and 24 min (20 k-points) on 16 vCPUs (AMD EPYC).", "Our DFT code, G₀W₀@r²SCAN quasiparticle energies with their ground state, 2 runs (12 atoms, 2 k-points): 2.8 min (968 bands, 100 eV screening cutoff) and 4.8 min (1,046 bands, 105 eV screening cutoff) on 4 vCPUs (Intel Xeon).", "Our DFT code, G₀W₀@r²SCAN quasiparticle energies with their ground state, 2 runs (12 atoms, 2 k-points): 2.6 min (1,956 bands, 165 eV screening cutoff) and 14 min (3,764 bands, 260 eV screening cutoff) on 16 vCPUs.", "Our DFT code, r²SCAN+rVV10 single point with band energies, 2 runs (12 atoms, 36 k-points): 14 s (bands at 2 k-points) and 35 s (bands at 9 k-points) on 4 vCPUs."]}}